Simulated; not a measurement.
{"formula": "Ag2MgGeS4", "space_group": "Pmn2_1", "property": "Seebeck coefficient against doping and temperature", "of": {"carriers": "electrons"}, "method": {"name": "Boltzmann equation at a constant relaxation time, on HSE06's bands with spin–orbit coupling, as our own script fitted them to its levels and r²SCAN's", "program": "The DFT code and BoltzTraP2 26.3.1", "known_error": "In our only tests with gaps over 1 eV in r²SCAN, on three oxides and TiCoSb, whose gaps reach 2.2 eV, it fell short of all 14 measured coefficients, typically by a third."}, "notes": ["BoltzTraP2 interpolated the bands from 116 k-points that symmetry leaves distinct, and misses further points near the edges by about 1 meV.", "Each mass is that of one parabolic band with as many electrons and the same conductivity or Seebeck coefficient.", "The values without an axis are for grains of all orientations side by side.", "While one sign of carrier conducts, the coefficient depends on how the relaxation time changes with energy, and not on its length. The second set of values has scattering in proportion to the density of states, which in doped crystals missed measurements by more, nearly always falling short, and sometimes had the wrong sign.", "Doping only moves the Fermi level in the static crystal's bands, which is crude at 10²¹ per cm³. Phonon drag and polarons are left out, and whether the crystal can be so doped or so heated isn't calculated.", "The remaining notes are on the crystal's structure and ground state.", "r²SCAN puts Cu's and Ag's filled d levels too high, so such a compound's gap is typically 0.6 to 1.1 eV too narrow, and can close."], "caution": "Some of these results are doubtful; see the notes after them.", "values": {"net_doping_per_cm3": [1e+18, 1e+19, 1e+20, 1e+21], "seebeck_coefficient_microvolt_per_K": {"300 K": [-313, -136, -37, null], "600 K": [-404, -214, -73, null], "900 K": [-462, -268, -111, null]}, "seebeck_coefficient_with_scattering_by_density_of_states_microvolt_per_K": {"300 K": [-262, -95, -14, null], "600 K": [-349, -162, -31, null], "900 K": [-400, -208, -50, null]}, "seebeck_coefficient_by_axis_microvolt_per_K": {"a": {"300 K": [-314, -137, -39, null], "600 K": [-407, -217, -79, null], "900 K": [-469, -277, -126, null]}, "b": {"300 K": [-313, -136, -36, null], "600 K": [-403, -213, -70, null], "900 K": [-458, -265, -102, null]}, "c": {"300 K": [-312, -135, -36, null], "600 K": [-402, -212, -70, null], "900 K": [-457, -263, -100, null]}}, "conductivity_over_relaxation_time_1e18_per_ohm_m_s": {"300 K": [0.11, 1.1, 8.6, null], "600 K": [0.1, 1.0, 8.3, null], "900 K": [0.094, 0.92, 7.7, null]}, "conductivity_over_relaxation_time_by_axis_1e18_per_ohm_m_s": {"a": {"300 K": [0.12, 1.1, 9.4, null], "600 K": [0.11, 1.1, 9.2, null], "900 K": [0.1, 1.0, 8.8, null]}, "b": {"300 K": [0.1, 1.0, 7.9, null], "600 K": [0.096, 0.93, 7.6, null], "900 K": [0.087, 0.85, 6.9, null]}, "c": {"300 K": [0.11, 1.1, 8.4, null], "600 K": [0.1, 1.0, 8.0, null], "900 K": [0.093, 0.91, 7.3, null]}}, "fermi_level_above_the_conduction_band_bottom_eV": {"300 K": [-0.03, 0.06, 0.28, null], "600 K": [-0.11, 0.02, 0.27, null], "900 K": [-0.22, -0.03, 0.24, null]}, "conductivity_mass_in_electron_masses": {"300 K": [0.26, 0.26, 0.33, null], "600 K": [0.27, 0.28, 0.34, null], "900 K": [0.3, 0.31, 0.37, null]}, "seebeck_mass_in_electron_masses": {"300 K": [0.24, 0.25, 0.27, null], "600 K": [0.25, 0.25, 0.27, null], "900 K": [0.26, 0.26, 0.29, null]}, "highest_power_factor_over_relaxation_time_1e10_W_per_m_K2_s": {"300 K": 2.0, "600 K": 5.3, "900 K": 11}, "doping_at_that_power_factor_per_cm3": {"300 K": 1e+19, "600 K": 3e+19, "900 K": 4e+20}, "seebeck_coefficient_at_that_power_factor_microvolt_per_K": {"300 K": -133, "600 K": -138, "900 K": -74}, "with_a_coefficient_of_at_least_100_microvolt_per_K": {"highest_power_factor_over_relaxation_time_1e10_W_per_m_K2_s": {"900 K": 9.5}, "doping_at_that_power_factor_per_cm3": {"900 K": 7e+19}, "seebeck_coefficient_at_that_power_factor_microvolt_per_K": {"900 K": -133}}, "gap_of_these_bands_eV": 2.2}, "structure": {"cell": {"a": 7.688, "b": 7.071, "c": 6.581}, "sites": [["Ag", "4b", 0.2413, 0.174, 0], ["Mg", "2a", 0, 0.3541, 0.4787], ["Ge", "2a", 0, 0.6713, 0.9849], ["S", "2a", 0, 0.3826, 0.8527], ["S", "2a", 0, 0.6659, 0.3224], ["S", "4b", 0.2366, 0.8291, 0.8824]], "relaxed_in": "r²SCAN", "starting_structure": "a calculated one from the Alexandria database"}, "ground_state": {"method": "r²SCAN", "program": "dft", "energy_above_hull_meV_per_atom": 8, "magnetic_order": "none"}, "notes_on_the_results": {"notes": ["The bands are r²SCAN's, corrected by a fit to HSE06's own levels at 38 k-points. Near the edges the fit misses a point that is left out of it by about 2 meV, on average.", "The bands have a gap of 2.20 eV, against a gap of 1.53 eV in r²SCAN with spin–orbit coupling.", "Within 0.3 eV of their bottom, the conduction bands have minima at Γ (one valley).", "A null Seebeck coefficient at one doping is where the Fermi level would lie over 0.5 eV beyond the gap, which wasn't calculated.", "The highest power factor is sought among the dopings of 10¹⁷ to 10²¹ per cm³ that give the coefficient the carriers' own sign, and leave the Fermi level within 0.5 eV of the gap. At 900 K it is still rising at one of those limits. At 900 K its coefficient is under 100 μV/K in size, so the carriers' own conduction of heat would leave a poor thermoelectric."]}, "run_times": {"this_property": ["r²SCAN+SOC single point with band energies, 5 runs (16 atoms, 36 k-points): from 14 s (bands at 8 k-points) to 72 s (bands at 78 k-points) on 16 vCPUs (AMD EPYC), summing to 3.0 min.", "Gaussian-process model of a hybrid's correction to the bands, 3 runs: 1 to 3 s each on 4 vCPUs, summing to 6 s.", "HSE06+SOC single point with band energies, 5 runs (16 atoms, 3×3×3 k-mesh, bands at 6 k-points, light settings): 2.0 to 2.3 min each on 32 vCPUs (AMD EPYC), summing to 10 min.", "BoltzTraP2, band interpolation and Boltzmann transport (16 atoms, 18 bands, 116 irreducible k-points): 6 s on 4 vCPUs (AMD EPYC).", "BoltzTraP2, band interpolation and search for valleys (16 atoms, 18 bands, 116 irreducible k-points): 3 s on 4 vCPUs (AMD EPYC).", "Together these used 6.3 vCPU-hours."]}}